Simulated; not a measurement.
{"formula": "K2Fe(TeO4)2·2H2O", "space_group": "P-1", "property": "Bader charges", "method": {"name": "r²SCAN+U (U = 2.5 eV on Fe), with Bader's analysis of the density", "program": "our DFT code", "known_error": "In our tests on over 100 crystals, our DFT code's and VASP's mean charges of an element differed by 0.01 e in the median, and by about 0.3 e at most, in perchlorates, where our DFT code's match a calculation with all the electrons."}, "notes": ["Sites are numbered by element in the order of the structure's list, and are given only where an element's atoms differ by 0.05 e or more.", "A Bader charge is not an oxidation state: in a salt it's usually smaller, and in an alloy it also counts how the atoms share the space.", "Our own script averages the atoms' charges, and gives any maximum of the density on a bond between two like atoms of a non-metal or metalloid to those atoms.", "The values leave out spin–orbit coupling.", "The remaining notes are on the crystal's structure and ground state.", "In our tests on oxides, the gap in r²SCAN with a U missed measured ones by 0.5 eV on average, and was about as often too wide as too narrow.", "r²SCAN+U can choose the wrong magnetic order, or give one to a crystal that really has none."], "values": {"mean_charges_e": {"K": 0.89, "Fe": 1.55, "H": 0.64, "Te": 3.14, "O": -1.22}, "charges_of_unlike_sites_e": {"O1": -1.27, "O2": -1.23, "O3": -1.19, "O4": -1.22, "O5": -1.16}, "mean_basin_volumes_Å3": {"K": 19.9, "Fe": 9.7, "H": 1.8, "Te": 12.8, "O": 17.7}}, "structure": {"cell": {"a": 5.889, "b": 6.594, "c": 7.768, "alpha": 113.96, "beta": 96.53, "gamma": 104.2}, "sites": [["K", "2i", 0.2966, 0.6898, 0.2426], ["Fe", "1a", 0, 0, 0], ["H", "2i", 0.1235, 0.0143, 0.6934], ["H", "2i", 0.14, 0.1435, 0.3891], ["Te", "2i", 0.3549, 0.6932, 0.7545], ["O", "2i", 0.0358, 0.9943, 0.2791], ["O", "2i", 0.1134, 0.7047, 0.8863], ["O", "2i", 0.2976, 0.3885, 0.589], ["O", "2i", 0.366, 0.2201, 0.0646], ["O", "2i", 0.3658, 0.8805, 0.635]], "relaxed_in": "r²SCAN+U (U = 2.5 eV on Fe)", "starting_structure": "a calculated one from the Open Quantum Materials Database"}, "ground_state": {"method": "r²SCAN+U", "program": "our DFT code", "energy_above_hull_meV_per_atom": 98, "magnetic_order": "antiferromagnetic"}, "run_times": {"this_property": ["Our DFT code, r²SCAN+U single point with Bader charges (38 atoms, 84 k-points, spin-polarised): 2.9 min on 16 vCPUs (Intel Xeon)."]}}